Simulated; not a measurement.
{"formula": "Y3Mg3Ir2Cu", "space_group": "P-62m", "property": "relaxed structure and formation energy", "method": {"name": "r²SCAN", "program": "dft", "known_error": "On alloys and other crystals with few anions or none in our tests, it missed measured formation enthalpies by 0.05 eV per atom and volumes by 1.5% on average. Its competing phases and elements may have used any of our builds. Put on one zero, their energies agreed within 0.13 meV per atom in nine of ten, but about one magnetic run in fifty ended in another state."}, "notes": ["A learned potential took the relaxation's first steps, and DFT finished it. No distortion of lower symmetry was looked for, except any that an order of spins or orbitals brings, so the crystal may be unstable against one.", "The values with spin–orbit coupling rest on a further run, with no atom moved. All the others leave it out.", "The hull is built from a list of measured and predicted phases of these elements, in the same method. Most of those were relaxed by a learned potential and then loosely by DFT, which in a few left the potential's cell as it was.", "In our tests the cohesive energies of 22 transition metals missed by 0.4 eV per atom on average, and a compound carries its elements' errors in proportion.", "The states at the Fermi level are averaged over about 0.1 eV.", "The formation energy is relative to hcp Y (ferromagnetic in r²SCAN, unlike the real metal; the moments lower that metal by about 40 meV per Y atom), hcp Mg, fcc Ir and fcc Cu.", "Our list of phases has no other structure of this formula, so none was compared."], "values": {"formation_energy_eV_per_atom": -0.545, "energy_above_hull_meV_per_atom": 0, "cohesive_energy_eV_per_atom": 4.5, "band_gap_eV": 0.0, "states_at_fermi_level_per_eV_per_atom": 0.62, "unenhanced_sommerfeld_coefficient_mJ_per_K2_per_mol_of_atoms": 1.46, "density_g_per_cm3": 7.05, "volume_Å3_per_atom": 20.6, "magnetic_order": "none", "formation_energy_with_spin_orbit_eV_per_atom": -0.535, "band_gap_with_spin_orbit_eV": 0.0, "states_at_fermi_level_with_spin_orbit_per_eV_per_atom": 0.61, "dimensions_of_bonding": 3, "is_polar": false, "nearest_neighbours_Å": {"Mg–Cu": 2.68, "Mg–Ir": 2.82, "Y–Ir": 2.97}, "neighbours": {"Y": "4 Ir at 2.97 Å, 1 Cu at 3.07 Å and 6 Mg (2 at 3.17 and 4 at 3.33 Å)", "Mg": "2 Cu at 2.68 Å, 2 Ir at 2.82 Å, 2 Mg at 3.12 Å and 6 Y (2 at 3.17 and 4 at 3.33 Å)", "Ir": "3 Mg at 2.82 Å and 6 Y at 2.97 Å", "Cu": "6 Mg at 2.68 Å and 3 Y at 3.07 Å"}, "shortest_distances_of_other_pairs_Å": {"Y–Y": 3.82, "Ir–Ir": 3.97, "Cu–Cu": 3.97}, "lowest_mixture_of_other_formulas": [{"formula": "YMgIr", "space_group": "Pnma", "share_of_atoms": 0.667, "formation_energy_eV_per_atom": -0.714, "structure_is_from": "OQMD"}, {"formula": "Y2MgCu2", "space_group": "P4/mbm", "share_of_atoms": 0.212, "formation_energy_eV_per_atom": -0.232, "structure_is_from": "the Materials Project"}, {"formula": "Y5Mg13Cu5", "space_group": "Cmcm", "share_of_atoms": 0.122, "formation_energy_eV_per_atom": -0.157, "structure_is_from": "the Materials Project"}], "energy_above_that_mixture_meV_per_atom": 0}, "structure": {"cell": {"a": 7.339, "c": 3.975}, "sites": [["Y", "3f", 0.4177, 0, 0], ["Mg", "3g", 0.7543, 0, 0.5], ["Ir", "2d", "1/3", "2/3", 0.5], ["Cu", "1a", 0, 0, 0]], "relaxed_in": "r²SCAN", "before_relaxation": {"source": "a calculated one from the Open Quantum Materials Database", "space_group": "P-62m", "cell": {"a": 7.397, "c": 3.966}, "sites": [["Y", "3f", 0.4174, 0, 0], ["Mg", "3g", 0.7523, 0, 0.5], ["Ir", "2d", "1/3", "2/3", 0.5], ["Cu", "1a", 0, 0, 0]]}}, "notes_on_the_results": {"notes": ["The relaxed crystal is itself among the listed phases, one from OQMD.", "No lower state came from starting with parallel or opposed spins."]}, "run_times": {"relaxation_and_ground_state": ["The learned potential PET-MAD, first guess at the structure, which DFT may not use (9 atoms): 12 s on 4 vCPUs (AMD EPYC).", "r²SCAN single point, 11 runs: from 10 s (9 atoms, 225 k-points, light settings) to 35 s (18 atoms, 5×5×5 k-mesh, spin-polarised, light settings) on 4 vCPUs (AMD EPYC), summing to 3.3 min.", "r²SCAN single point, 3 runs (18 atoms, spin-polarised, light settings): from 26 s (180 k-points) to 33 s (162 k-points) on 16 vCPUs (AMD EPYC), summing to 90 s.", "r²SCAN relaxation (9 atoms, 250 k-points, 4 steps): 21 s on 4 vCPUs (AMD EPYC).", "r²SCAN single point with band energies (9 atoms, 270 k-points, bands at 128 k-points): 10 s on 16 vCPUs (AMD EPYC).", "r²SCAN single point with density of states (9 atoms, 128 k-points, 1,024-point k-mesh for the density of states): 23 s on 4 vCPUs (AMD EPYC).", "r²SCAN+SOC single point with density of states (9 atoms, 128 k-points, 1,024-point k-mesh for the density of states): 17 s on 16 vCPUs (AMD EPYC).", "Together these used 48 vCPU-minutes."]}}